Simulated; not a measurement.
{"film": "amorphous In–Ti oxide (In:Ti = 5:1)", "defect": "one added H", "series": "Added H atoms in amorphous In–Ti oxide (In:Ti = 5:1), from site to site", "method": "Plane-wave PAW DFT in our DFT code, at the one k-point (¼, ¼, ¼) and at the film's own fixed lattice. r²SCAN found the structures, with the middle of a smooth cutoff at 330 eV in the searches and then at 540 eV. HSE06, DD-PBE0 and HISS are single points at those structures, at 510 eV. DD-PBE0 has 1/ε∞ = 0.24 of exact exchange, by the film's calculated ε∞, and HISS is a double range-separated hybrid. An even number of electrons was relaxed without spin, and then tested for a lower magnetic state in r²SCAN, but in the hybrids' single points only at saddles with a narrow gap, and where Ti has about a fifth or more of r²SCAN's highest filled level. \"HSE06, relaxed\" is no single point, but has each structure converged again in HSE06. At each charge DFT relaxed starting structures about the site, and for a full shell that stayed there a learned potential proposed more. The lowest form at the site was taken, which needn't be the lowest in the cell. Where hops were searched, it then settled, step by step, into any lower minimum that it reaches with its electrons kept, either over less than 0.2 eV or, if that minimum is no hop away, by a way no higher than its lowest hop. Values are for the settled form unless they say otherwise. No search was made for single electrons on one or two Ti ions, which r²SCAN may not hold. H was searched throughout one sphere, of radius 3.5 Å about an O, so its forms lie at different places. At +1 it's a hydroxyl. At −1 it was searched as H⁻ on metal, and separately as a hydroxyl beside two electrons that metals trap within 4.2 Å of the H, and a level takes the lower of those in each method unless it says otherwise. That second search mostly began by drawing two metals together as the O between them made way, or by making room for a lone pair on any Sn, Sb or Ge. It had no learned potential, hops or settling, so how fast its form arises is unknown, and charge 0 wasn't started from it. A formation energy has the Fermi level at the conduction edge, counts O from ½O₂ and H from ½H₂ at rest, and has Kumagai and Oba's correction for a charge's images. A level (q/q′) is the Fermi level at which those charges tie. Levels are counted from the same method's conduction edge in the perfect cell, with its atoms at rest, so a negative one is in the gap and a positive one in the band. That edge is at Γ, from a 2×2×2 mesh. Electrons that spread over more than a quarter of the atoms are the band's, and give no value. Atoms' shares and charges, lengths and harmonic wavenumbers are r²SCAN's. A free energy adds the ideal gas and three modes for each atom that comes or goes, and no other change in the film's vibrations or edges. To see whether the glass itself had relaxed, each full shell's form was undone, with any missing O put back in the best of up to 25 holes. A form one hop away wasn't, and may include such a gain. It's the end of one of the lowest few hops, and others may end lower. A metal counts as bonded to O and to H within 2.65 and 2.45 Å for In and 2.55 and 2.3 Å for Ti. A bond to O is broken or made if it passes that by 0.15 Å on both sides. Coordinates are in Å from the O, the vacant site, the H or the middle of two H.", "film's_making": "The film is modelled by 6 cubic and periodic cells of 155 atoms, with no surface and no hydrogen of their own. They're fully oxidised (In at +3, Ti at +4), so no cation dopes them, and they have no carriers. A learned potential cooled each from a melt, at 30 K/ps from 1,900 to 700 K, at no pressure. Its cations began mixed at random, and cells so small can't show whether they would separate. 1 more of this film's cells was dropped for beginning to crystallise. r²SCAN relaxed the cells to zero pressure, though a cube keeps a shear stress, mostly of 1 to 2 GPa, and aged them: it put a vacancy (neutral, and +2) or a proton at each O, or a hydride beside each metal atom, relaxed, undid that and relaxed again, and kept forms that were over 0.04 eV lower with no O–O or metal–metal bond. A wider search can still find lower ones. A sputtered or ALD film isn't made so, and its structure may differ.", "known_errors": "A random sample of defects was repeated, across some tens of amorphous oxides of In or Sn with various other cations. At the same structures, 34 r²SCAN levels differed in VASP by 0.03 eV, and 70 formation energies by 0.05 (root mean squares; 2 and 4% of the gap). From each method's conduction edge, 136 levels lay on average 0.53 eV higher in r²SCAN than in the RPA with G₀W₀'s edge, and 0.38 higher in HSE06 (20 and 14% of G₀W₀'s gap). DD-PBE0's and HISS's differed from the RPA's by 2 and 4% of it (root mean squares), though their gaps are 19 and 23% wider. None of those was a one-electron level, or that of a hydroxyl's own search. At 16 sites in ten oxides with other cations than In, Ga and Zn, about 50% more starts were added to r²SCAN's search for a hydroxyl at −1. Fourteen kept their energy within 0.05 eV. One came out 0.09 eV higher, and one 0.74 lower, which lowers its level by about a third of r²SCAN's gap. The following tests are of the same methods in amorphous In–Ga–Zn oxides. At 34 sites r²SCAN's search was repeated with twice the effort and another seed. Of their 60 forms, 49 kept their energy within 0.05 eV. Seven came out lower, by up to 0.4 eV (about 30% of r²SCAN's gap), and four higher, by up to 0.75. Forms in five compositions were relaxed again in cells eight times as large, in r²SCAN at the lower cutoff and with no new search. Some bare vacancies then gave their electrons to the band, and fell by 0.4 to 1.5 eV (30% of r²SCAN's gap or more), so the small cell can hold forms that a film wouldn't. They were all three neutral ones whose filled level lay within 0.3 eV of the conduction edge, three of 13 from there to 0.7, and seven of nine at +1 within 0.6, but none of 13 deeper forms. With electrons kept at the defect, 39 levels moved by 0.05 eV (root mean square; 4% of that gap), and 81 formation energies by 0.06, but 20 others, in which more than five atoms move over 0.5 Å, by 0.18 (15%). Those tests were made before the hydroxyl was searched at −1. With about twice the starts its energy stayed within 0.05 eV at 17 of 24 sites, fell at six, by up to 0.3 eV (about 25% of r²SCAN's gap), and rose at one, by 0.4. A site then also starts from the whole cell's other minima, which lowered about one in eight, by a median of 0.3 eV and up to 1.2. Others may be missed by as much. In cells eight times as large, 20 forms with two electrons trapped beside one H were relaxed again too. Five of the nine whose filled level lay over r²SCAN's conduction edge or within 0.3 eV of it gave them to the band, but none of 11 deeper ones. With their electrons kept, their levels moved by 0.05 eV (root mean square; 3% of r²SCAN's gap). With the hydroxyl, 13 r²SCAN levels differed in VASP by 0.02 eV (2% of the gap), and 11 lay on average 0.57 eV over the RPA's, HSE06's 0.36 over, DD-PBE0's 0.04 under and HISS's 0.06 over (19, 12, 1 and 2% of G₀W₀'s gap). The correction for images puts its whole charge at the H, which by a model of two point charges lowers its level by about 0.02 eV.", "lab_check": "Nothing that this method gives for defects in this film has been checked against measurements. Against six measured amorphous oxides with Sn or Mg, HSE06's gaps were on average 31% too narrow, and HISS's and DD-PBE0's 12 and 15% off (root mean squares). What follows is of the same method in oxides of In, Ga and Zn alone. We found no measured thermodynamic level or formation energy of this defect in an amorphous film, so those and their trends with composition are unchecked. r²SCAN and HSE06 make H a shallow donor in crystalline ZnO, In₂O₃ and β-Ga₂O₃, as H or muonium is observed to be, while DD-PBE0 and HISS put its (+1/−1) level 0.3 eV under β-Ga₂O₃'s conduction edge. In dense amorphous InGaZnO₄ each method makes the lowest H⁺ stabler than the lowest H⁻ up to the conduction edge, in all eight cells, and in HSE06 no neutral atom was stable at any of 58 sites, as measured carriers and muons imply. A hydroxyl beside two trapped electrons, which was searched after that check, is stabler than the cell's lowest H⁺ at the edge in one of them in DD-PBE0 and HISS, and in none in r²SCAN or HSE06. With no bar set, H⁻'s filled level there (at the 50 or so sites where it stood out from the valence band) was on average 27% shallower in HSE06 than a measured state that grows with H but may be OH's, and 3 to 6% deeper in HISS and DD-PBE0. Five of hydrogen's harmonic wavenumbers in crystalline ZnO and In₂O₃ were 5.3% from measured ones in r²SCAN (root mean square, with the stretches' anharmonicity taken out), which just misses our bar of 5%. HSE06's gap of amorphous InGaZnO₄ is 21% under measured ones, and DD-PBE0's and HISS's are 8 to 9% over.", "cell": {"atoms": "In50 Ti10 O95", "side_Å": 12.64, "film's_density_g/cm³": 6.37}, "site": "cell 1, site 99, an O that was chosen at random, apart from its cell's others", "cell's_gap_eV": {"r²SCAN": 1.68, "HSE06": 2.63, "DD-PBE0": 3.25, "HISS": 3.52, "HSE06, relaxed": 2.71}, "calculated_static_permittivity_in_the_correction": 18.1, "charges": [{"charge": "+1", "starting_structures": "58, of which 11 went to another place or bonding", "hydrogen_is": "a hydroxyl", "hydrogen": [{"nearest_O_Å": 0.982, "next_O_Å": 1.77, "between_those_O_Å": 2.67, "nearest_O's_metals": "In at 2.22 Å (5 O), In at 2.28 Å (6 O), In at 2.49 Å (6 O)", "Bader_charge_e": 0.6}], "from_the_chosen_site_Å": 2.33, "film's_change": {"furthest_move": "O by 0.48 Å", "bonds_broken": "1 In–O and 1 Ti–O", "bonds_made": "2 In–O"}, "atoms_within_3.5_Å_xyz": "H 0.00 0.00 0.00; O 0.82 0.48 0.23; O -0.88 -1.49 -0.37; O -1.79 1.39 -0.67; In 0.00 2.44 -0.63; Ti -1.46 -1.59 1.30; In 2.21 -1.21 -0.13; O -1.75 0.07 2.10; O 0.31 -1.57 2.35; In 1.48 0.25 2.62; In -1.57 -1.78 -2.30; O 1.52 1.36 -2.61; O -0.89 2.89 1.38; In -2.65 1.74 1.18; O 3.13 -0.27 1.49", "H's_wavenumbers_cm⁻¹": [3394, 1055, 886], "formation_energy_eV": {"r²SCAN": -0.93, "HSE06": -0.84, "DD-PBE0": -0.55, "HISS": -0.49, "HSE06, relaxed": -0.85}, "of_which_the_images'_correction_in_r²SCAN_eV": 0.07, "to_add_for_a_free_energy_eV": {"for its H, against 0.05 bar of H₂": {"100 °C": 0.45}}}, {"charge": "0", "searched_without": "any start from the hydroxyl beside trapped electrons, which with one electron may be a form too, and the lowest", "starting_structures": "2, of which 2 gave electrons to the conduction band", "no_form": "r²SCAN found none here, and the hybrids weren't tried."}, {"charge": "−1", "searched_as": "H⁻ on metal", "starting_structures": "45, of which 13 went to another place or bonding and 12 gave electrons to the conduction band", "hydrogen_is": "H on metal", "hydrogen": [{"nearest_O_Å": 2.341, "its_metals": "Ti at 1.89 Å (5 O), Ti at 2.00 Å (5 O)", "Bader_charge_e": -0.55}], "from_the_chosen_site_Å": 3.73, "film's_change": {"furthest_move": "O by 1.59 Å", "move_over_0.5_Å": "3 O", "bonds_broken": "1 In–O", "bonds_made": "2 In–O and 1 Ti–O"}, "atoms_within_3.5_Å_xyz": "H 0.00 0.00 0.00; Ti -0.79 1.24 -1.18; Ti 1.83 -0.03 -0.81; O 2.06 -0.56 0.97; O 0.33 -0.13 -2.34; O 1.12 1.92 -0.93; O -2.37 0.11 -0.95; O -1.26 2.44 0.10; In 0.70 -1.25 2.41; O -0.88 -2.70 -0.62; In -2.52 -1.69 0.35; O -0.16 0.48 3.15; In -0.99 2.12 2.24; O -1.69 -1.67 2.26; In -0.56 -2.02 -2.58; O 2.69 -1.35 -1.50; In 2.16 2.60 0.91", "H's_wavenumbers_cm⁻¹": [1330, 1028, 776], "highest_filled_Kohn–Sham_level_with_over_8%_on_H,_where_near_or_over_the_valence_edge_eV": {"r²SCAN": -1.5, "HSE06": -2.37, "DD-PBE0": -2.98, "HISS": -3.22, "HSE06, relaxed": -2.43}, "formation_energy_eV": {"r²SCAN": 1.28, "HSE06": 1.16, "DD-PBE0": 0.87, "HISS": 0.75, "HSE06, relaxed": 1.13}, "of_which_the_images'_correction_in_r²SCAN_eV": 0.1, "to_add_for_a_free_energy_eV": {"for its H, against 0.05 bar of H₂": {"100 °C": 0.31}}}, {"charge": "−1", "searched_as": "a hydroxyl beside two trapped electrons", "starting_structures": "68, of which 10 trapped their charge elsewhere in the film, 32 gave electrons to the conduction band and 9 went to another place or bonding. The structure given was relaxed from a minimum of another search in this cell", "hydrogen_is": "a hydroxyl", "hydrogen": [{"nearest_O_Å": 0.986, "next_O_Å": 1.69, "between_those_O_Å": 2.67, "nearest_O's_metals": "In at 2.21 Å (6 O), In at 2.28 Å (6 O), In at 2.54 Å (6 O)", "Bader_charge_e": 0.6}], "trapped_electrons": {"of_the_highest_filled_level": "In with 3 O has 24% (and gains 0.70 e), In with 4 O has 15% (and gains 0.43 e)", "closest_of_those_metals": "In–In at 2.73 Å, against 4.46 in the perfect film"}, "from_the_chosen_site_Å": 1.77, "film's_change": {"furthest_move": "In by 2.37 Å", "move_over_0.5_Å": "4 In and 3 O", "bonds_broken": "6 In–O", "bonds_made": "6 In–O"}, "atoms_within_3.5_Å_xyz": "H 0.00 0.00 0.00; O -0.45 -0.81 -0.34; O 0.92 1.40 0.27; In 0.06 1.95 -1.49; In 1.39 -1.70 -1.35; In -1.98 -1.27 1.19; O -1.72 0.74 1.94; O 2.25 -1.44 0.53; In 0.06 1.92 2.11; Ti 1.46 -1.35 2.20; O -1.93 2.34 -0.58; O 1.77 0.23 -2.58; O -0.34 -2.04 2.36; O 1.00 0.24 3.02; O -0.93 1.10 -3.01; In -1.81 -1.73 -2.28; O 0.11 -1.93 -2.91", "H's_wavenumbers_cm⁻¹": [3248, 1065, 916], "trapped_electrons'_Kohn–Sham_level_eV": {"r²SCAN": -0.71, "HSE06": -1.27, "DD-PBE0": -1.88, "HISS": -1.78, "HSE06, relaxed": -1.35}, "formation_energy_eV": {"r²SCAN": -0.24, "HSE06": -0.5, "DD-PBE0": -0.78, "HISS": -0.79, "HSE06, relaxed": -0.54}, "of_which_the_images'_correction_in_r²SCAN_eV": 0.05, "relaxed_at_+1,_in_r²SCAN_at_the_lower_cutoff": {"over_the_form_given_at_+1_eV": 0.59, "film's_furthest_atom_from_its_first_place_Å": 2.09}}], "level_(+1/−1)_from_the_conduction_edge_eV": {"r²SCAN": 0.35, "HSE06": 0.17, "DD-PBE0": -0.12, "HISS": -0.15, "HSE06, relaxed": 0.16}, "that_level_with_each_form_at_−1_eV": {"searched as H⁻ on metal": {"r²SCAN": 1.11, "HSE06": 1.0, "DD-PBE0": 0.71, "HISS": 0.62, "HSE06, relaxed": 0.99}, "searched as a hydroxyl beside two trapped electrons": {"r²SCAN": 0.35, "HSE06": 0.17, "DD-PBE0": -0.12, "HISS": -0.15, "HSE06, relaxed": 0.16}}, "stable_charge_at_the_conduction_edge,_before_any_hop": {"r²SCAN": "+1", "HSE06": "+1", "DD-PBE0": "−1", "HISS": "−1", "HSE06, relaxed": "+1"}, "those_methods_agree_on_it": false, "notes": ["In the first form at −1, it settled outside the places or the bonding that were searched, and the values are for where it went.", "In the second form at −1, the film doesn't go back once the defect is undone, but in r²SCAN stays 0.17 eV over where it began."], "note_on_the_runs": "A run of rough relaxations has up to four, with the time of all and the steps of the longest.", "run_times": ["rough r²SCAN relaxations of a search, in our DFT code, 54 runs (155 to 156 atoms): 56 to 2,243 s each on 4 vCPUs (AMD EPYC, AMD EPYC 9755, Intel Xeon).", "relaxations with a learned potential, and not DFT, 2 runs (156 atoms): 6 to 9 s each on one shared H100.", "r²SCAN relaxation and single point, in our DFT code, 5 runs (155 to 156 atoms): 196 to 734 s each on 8 vCPUs (AMD EPYC, Intel Xeon).", "single points in HSE06, DD-PBE0, HISS, with the search for lower states, in our DFT code, 4 runs (155 to 156 atoms): 39 to 53 s each on one H100.", "HSE06 relaxation and single point, in our DFT code, 4 runs (155 to 156 atoms): 21 to 26 s each on one H100.", "r²SCAN force constants by finite differences, in our DFT code, 3 runs (156 atoms): 284 to 437 s each on 8 vCPUs (AMD EPYC, Intel Xeon).", "the molecule H₂ in each method, in our DFT code (2 atoms): 312 s on 8 vCPUs (Intel Xeon).", "single points in r²SCAN, HSE06, DD-PBE0, HISS, with the search for lower states, in our DFT code (155 atoms): 115 s on one H100.", "single points in HSE06, with the search for lower states, in our DFT code (155 atoms): 37 s on one H100."]}